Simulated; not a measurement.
{"formula": "MoCoZn", "space_group": "I4mm", "property": "plasma frequency and Fermi velocity", "method": {"name": "r²SCAN", "program": "The DFT code and BoltzTraP2 26.3.1", "known_error": "In our tests on 28 metals, its plasma frequencies missed the measured ones by 13% in the median and were mostly too high, most of all in the magnets Fe and FeSn, at 1.7 and 2.6 times the measured."}, "notes": ["BoltzTraP2 interpolated the bands from 1060 irreducible k-points. The sums over the Fermi surface are at 300 K, without spin–orbit coupling. The plasma frequency is Drude's, unscreened. All electrons are taken to have one mean free path λ, which isn't calculated. Correlations that make electrons heavier are left out.", "These are the figures of the magnetic order that is given, and can change much with that order.", "The remaining notes are on the crystal's structure and ground state.", "r²SCAN puts the magnetic metals Cr, Fe and Co too low in energy beside many of their compounds, so one that has been made can seem unstable, most of all where that element is among its competing phases.", "r²SCAN can give a metal moments that are too large, or that the real one lacks, and can choose the wrong order."], "values": {"plasma_frequency_eV": 4.82, "rms_fermi_velocity_1e5_m_per_s": 5.55, "resistivity_times_mean_free_path_1e-16_ohm_m2": 12.3, "lowest_plasma_frequency_eV": 2.52, "highest_plasma_frequency_eV": 5.62, "resistivity_times_mean_free_path_along_best_axis_1e-16_ohm_m2": 8.97, "resistivity_times_mean_free_path_along_worst_axis_1e-16_ohm_m2": 46.9}, "structure": {"cell": {"a": 2.76, "c": 10.442}, "sites": [["Mo", "2a", 0, 0, 0], ["Co", "2a", 0, 0, 0.3413], ["Zn", "2a", 0, 0, 0.6881]], "relaxed_in": "r²SCAN", "starting_structure": "a calculated one from the Alexandria database"}, "ground_state": {"method": "r²SCAN", "program": "dft", "energy_above_hull_meV_per_atom": 90, "magnetic_order": "antiferromagnetic"}, "notes_on_the_results": {"notes": ["The plasma frequency is 5.62 eV in the ab plane and 2.52 along c, with a root mean square of 4.82. On their own k-mesh, these sums have 0.38 states per eV and atom at the Fermi level.", "The resistivity times λ is 8.97 × 10⁻¹⁶ Ω m² in the ab plane and 46.9 along c, with a harmonic mean of 12.3."]}, "run_times": {"this_property": ["r²SCAN single point with band energies, 6 runs (6 atoms, 1,200 k-points, spin-polarised): from 18 s (bands at 161 k-points) to 30 s (bands at 440 k-points) on 16 vCPUs, summing to 2.4 min.", "BoltzTraP2, band interpolation and Boltzmann transport, 3 runs (6 atoms, 10 bands): from 7 s (161 irreducible k-points) to 11 s (1,060 irreducible k-points) on 4 vCPUs (AMD EPYC), summing to 26 s.", "Together these used 40 vCPU-minutes."]}}